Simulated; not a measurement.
{"material": "amorphous Si₅₉Ge₄₁ oxide", "family": "silicate glasses and oxynitrides", "design": {"base": "Si", "second": "Ge", "second_percent": 41, "third": null, "third_percent": 0, "fourth": null, "fourth_percent": 0, "nitrogen": 0}, "nominal_atomic_percent": {"Ge": 13.67, "O": 66.67, "Si": 19.67}, "method": "One cell of this glass, which learned potentials quenched from the melt and DFT then relaxed. One cell's values scatter about the glass's. Springs kept the hot anions from pairing. So fast a quench leaves more disorder than a real glass has, and the composition may really crystallise or unmix. VASP then calculated the cells in r²SCAN+rVV10 at one k-point, without spin. A cell counts as relaxed if no force is over 0.15 eV/Å. A learned potential proposes how the ions follow a strain or a field, and directions in which it slides are pinned. That can leave one cell's modulus a fifth too high. The moduli are Voigt's averages, an upper bound. Neighbours are counted within 1.32 times the cation's usual distance to its three nearest anions, and their means are over the cations. The mean bond length averages each kind of bond's median. The formation energy is from the elements' crystals and molecules, whose runs had their own cutoff and k-meshes, with no correction. The electrons' responses are plain r²SCAN's. The spectrum is of independent electrons on a finer mesh, with the empty bands raised by HSE06's shift. Tauc's line is fitted where α is 30,000 to 200,000 per cm, and no gap is given where it ends well below the cells' lowest transitions. The index is at 633 nm, from ε∞ in a finite field, with that spectrum's dispersion.", "check_against_measurements": {"summary": "Against measurements on dense films and bulk glasses of oxides and oxynitrides, this method's mean error, and its root-mean-square error in a change, were: density 1% low and 5% (45 cases); Young's modulus 18% low and 21% (29 cases); index 1% high and 3% (34 cases); dielectric constant κ 3% low and 37% (76 cases); Tauc gap 13% low and 23% (31 cases, and 1 with no value). Over amorphous materials of all sorts, they were 1% high and 2% for 50 bond lengths, and 1% high and 13% for 53 coordination numbers. No formation energy or thermal conductivity was compared.", "properties": {"density": {"bar": "met", "least_change_taken_as_resolved": "12%"}, "Young's modulus": {"bar": "missed, with an error in a change of 21% (23% among films), against a bar of 11% and 64% for predicting no change", "least_change_taken_as_resolved": "26%"}, "refractive index": {"bar": "missed, with an error in a change of 4.1% among films, against a bar of 3.5% and 19% for predicting no change", "least_change_taken_as_resolved": "7%"}, "dielectric constant κ": {"bar": "missed, with an error in a change of 37% (45% among films), against a bar of 15% and 90% for predicting no change", "least_change_taken_as_resolved": "57%"}, "Tauc gap": {"bar": "missed, with an error in a change of 23%, against a bar of 9% and 39% for predicting no change", "least_change_taken_as_resolved": "26%"}, "mean bond length": {"bar": "missed, with an error in a change of 2.7% among films, against a bar of 2% and 22% for predicting no change", "least_change_taken_as_resolved": "4%"}, "mean coordination number": {"bar": "missed, with an error in a change of 13% (15% among films), against a bar of 10% and 69% for predicting no change", "least_change_taken_as_resolved": "17%"}}}, "atoms_in_the_cell": {"Ge": 14, "O": 68, "Si": 20}, "density_g_per_cm3": 2.879, "youngs_modulus_gpa": 60.796, "mean_coordination": 4.0, "mean_bond_length_angstrom": 1.67, "formation_energy_ev_per_atom": -2.461, "static_dielectric_constant": 4.573, "refractive_index": 1.532, "tauc_gap_ev": 5.904, "bulk_modulus_gpa": 37.66, "shear_modulus_gpa": 24.695, "electronic_dielectric_constant": 2.317, "hse06_gap_between_levels_at_gamma_ev": 6.02, "failures": [], "structure_from_the_learned_potential": {"cubic_cell_side_angstrom": 11.56, "positions_angstrom": {"Ge": [[10.724, 1.272, 2.067], [8.377, 7.282, 0.514], [8.903, 9.575, 5.153], [8.639, 5.759, 9.56], [1.169, 8.294, 2.584], [4.144, 1.354, 10.513], [0.336, 3.857, 0.882], [3.09, 9.892, 10.497], [9.814, 1.847, 4.934], [10.613, 11.23, 7.177], [10.918, 3.687, 9.362], [4.438, 5.485, 5.481], [5.745, 6.03, 2.362], [6.55, 4.862, 11.45]], "O": [[0.023, 4.366, 10.819], [4.073, 3.795, 5.397], [3.898, 8.638, 4.384], [2.498, 9.574, 8.902], [10.164, 5.601, 3.706], [9.994, 2.248, 9.621], [6.754, 6.621, 0.23], [5.269, 4.424, 10.371], [4.663, 6.54, 9.002], [5.979, 8.329, 7.7], [9.044, 7.251, 10.428], [8.386, 10.275, 3.628], [11.041, 1.311, 3.788], [9.374, 0.322, 1.607], [1.785, 10.299, 0.009], [0.73, 3.25, 8.389], [7.025, 11.025, 1.338], [4.552, 7.076, 1.673], [0.731, 11.0, 7.546], [7.775, 1.436, 8.323], [2.046, 7.613, 1.255], [5.615, 5.753, 6.716], [8.944, 7.892, 4.729], [5.996, 4.499, 1.513], [8.209, 8.769, 1.384], [3.507, 2.9, 2.919], [10.199, 1.228, 6.498], [5.578, 10.105, 5.722], [9.422, 6.107, 1.257], [8.058, 4.471, 10.665], [7.395, 2.009, 1.603], [5.356, 1.455, 7.052], [8.173, 3.892, 3.224], [3.898, 8.499, 11.122], [9.808, 3.555, 5.285], [1.339, 10.026, 2.597], [3.252, 5.961, 11.149], [6.342, 7.77, 5.069], [2.845, 2.321, 7.253], [3.83, 1.321, 4.982], [7.966, 9.819, 6.617], [2.789, 0.562, 1.831], [2.635, 1.897, 9.798], [6.194, 10.879, 8.238], [8.005, 5.565, 5.194], [0.374, 5.318, 1.815], [3.055, 4.392, 8.974], [8.268, 1.488, 4.166], [3.289, 11.307, 7.061], [5.921, 2.547, 3.817], [6.025, 9.402, 3.056], [1.513, 7.69, 4.169], [5.6, 1.646, 9.631], [4.981, 5.626, 3.852], [2.159, 9.01, 6.387], [11.086, 7.764, 2.368], [7.334, 6.209, 8.517], [7.275, 6.73, 2.913], [3.127, 6.57, 5.887], [10.423, 10.114, 5.807], [0.351, 0.482, 1.126], [4.232, 11.182, 10.601], [10.551, 2.907, 1.484], [8.236, 0.731, 10.821], [1.807, 2.962, 0.981], [9.76, 11.311, 8.724], [4.279, 2.167, 0.481], [9.939, 4.986, 8.682]], "Si": [[3.441, 7.284, 0.527], [5.905, 6.73, 7.976], [7.392, 2.475, 3.175], [3.072, 2.152, 1.571], [7.991, 0.678, 0.867], [3.811, 1.204, 6.594], [2.152, 10.226, 7.459], [6.413, 9.762, 7.093], [2.314, 2.984, 8.617], [4.018, 5.334, 9.861], [1.609, 11.093, 1.402], [2.674, 7.994, 5.242], [7.631, 6.974, 4.496], [7.439, 9.833, 2.356], [5.443, 9.026, 4.516], [10.655, 6.202, 2.294], [6.231, 0.952, 8.312], [8.958, 1.04, 9.376], [4.372, 2.672, 4.257], [9.056, 4.639, 4.36]]}}, "structure_relaxed_by_dft": {"cubic_cell_side_angstrom": 11.542, "positions_angstrom": {"Ge": [[10.703, 1.268, 2.06], [8.35, 7.264, 0.524], [8.888, 9.563, 5.143], [8.62, 5.743, 9.545], [1.151, 8.297, 2.573], [4.15, 1.36, 10.496], [0.327, 3.865, 0.887], [3.117, 9.875, 10.494], [9.81, 1.843, 4.931], [10.604, 11.203, 7.174], [10.898, 3.676, 9.346], [4.444, 5.469, 5.464], [5.76, 6.013, 2.343], [6.539, 4.809, 11.443]], "O": [[0.018, 4.365, 10.802], [4.066, 3.78, 5.392], [3.877, 8.621, 4.367], [2.524, 9.549, 8.901], [10.146, 5.607, 3.71], [9.984, 2.234, 9.625], [6.724, 6.575, 0.272], [5.256, 4.405, 10.351], [4.649, 6.534, 8.992], [5.963, 8.324, 7.685], [9.007, 7.238, 10.416], [8.359, 10.252, 3.617], [11.034, 1.301, 3.782], [9.359, 0.31, 1.589], [1.806, 10.297, 0.008], [0.726, 3.23, 8.374], [6.992, 11.025, 1.336], [4.519, 7.041, 1.708], [0.739, 10.968, 7.549], [7.775, 1.443, 8.294], [2.033, 7.619, 1.245], [5.606, 5.745, 6.711], [8.932, 7.878, 4.735], [5.989, 4.452, 1.527], [8.18, 8.774, 1.349], [3.5, 2.915, 2.916], [10.193, 1.225, 6.5], [5.562, 10.1, 5.705], [9.404, 6.082, 1.25], [8.05, 4.44, 10.647], [7.394, 2.019, 1.595], [5.356, 1.458, 7.019], [8.165, 3.89, 3.228], [3.926, 8.487, 11.131], [9.801, 3.553, 5.289], [1.331, 10.03, 2.592], [3.245, 5.95, 11.138], [6.323, 7.764, 5.056], [2.846, 2.309, 7.239], [3.816, 1.304, 4.961], [7.954, 9.822, 6.607], [2.787, 0.581, 1.825], [2.629, 1.883, 9.785], [6.18, 10.875, 8.228], [7.985, 5.558, 5.198], [0.377, 5.327, 1.821], [3.043, 4.38, 8.961], [8.264, 1.48, 4.154], [3.296, 11.283, 7.065], [5.913, 2.524, 3.814], [5.997, 9.388, 3.038], [1.483, 7.689, 4.162], [5.593, 1.669, 9.599], [5.051, 5.577, 3.858], [2.166, 8.985, 6.387], [11.048, 7.772, 2.353], [7.318, 6.204, 8.506], [7.284, 6.734, 2.902], [3.122, 6.548, 5.849], [10.413, 10.109, 5.787], [0.352, 0.498, 1.103], [4.258, 11.17, 10.594], [10.526, 2.915, 1.496], [8.203, 0.728, 10.794], [1.809, 2.981, 0.974], [9.745, 11.282, 8.72], [4.284, 2.184, 0.477], [9.923, 4.977, 8.661]], "Si": [[3.437, 7.268, 0.539], [5.89, 6.727, 7.966], [7.383, 2.474, 3.17], [3.073, 2.17, 1.565], [7.971, 0.681, 0.858], [3.808, 1.192, 6.575], [2.162, 10.199, 7.46], [6.398, 9.759, 7.079], [2.31, 2.97, 8.6], [4.007, 5.323, 9.848], [1.61, 11.093, 1.396], [2.657, 7.976, 5.228], [7.616, 6.965, 4.493], [7.41, 9.823, 2.34], [5.421, 9.017, 4.501], [10.631, 6.203, 2.294], [6.228, 0.966, 8.285], [8.943, 1.034, 9.359], [4.365, 2.662, 4.249], [9.044, 4.638, 4.367]]}}, "run_times": ["melt and quench on the learned potential PET-MAD-S 1.6 (with VASP's single points, to correct its pressure), 6 runs (99 to 102 atoms): 6,963 to 11,593 s each on 4 vCPUs (AMD EPYC).", "r²SCAN+rVV10 relaxation in VASP, 6 runs (99 to 102 atoms): 659 to 1,186 s each on 16 vCPUs (AMD EPYC, Intel Xeon).", "r²SCAN response to a field in VASP, 4 runs (102 atoms): 1,620 to 4,015 s each on 16 vCPUs (AMD EPYC, Intel Xeon).", "r²SCAN response to a field in VASP (again, by damped steps, as the Born charges had missed their sum rule), 3 runs (102 atoms): 2,499 to 10,231 s each on 16 vCPUs (AMD EPYC).", "r²SCAN+rVV10 force constants in VASP, 4 runs (102 atoms): 1,161 to 5,220 s each on 16 vCPUs (AMD EPYC).", "r²SCAN+rVV10 elastic constants in VASP, 6 runs (99 to 102 atoms): 2,030 to 4,951 s each on 16 vCPUs (AMD EPYC).", "HSE06 levels in VASP, 4 runs (102 atoms): 236 to 367 s each on 16 vCPUs (AMD EPYC, Intel Xeon).", "r²SCAN optical spectrum in VASP, 4 runs (102 atoms): 607 to 1,151 s each on 16 vCPUs (AMD EPYC, Intel Xeon)."]}